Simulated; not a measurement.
{"material": "amorphous Sr₀.₈Ca₀.₂O₁ on 4H-SiC", "family": "amorphous insulators on GaN and silicon carbide", "design": {"channel": "4H-SiC", "host": "Sr", "guest": "Ca", "share": 0.2, "nitrogen": 0}, "what": "one cell of amorphous Sr₀.₈Ca₀.₂O₁", "formula": "Ca10Sr40O50", "method": "Quenched from the melt with the learned potential PET-MAD, which also gave the vibrations, and relaxed with its cell in r²SCAN (our DFT code). The gap with vibrations is from one snapshot, so its difference from the gap at rest is noisy. A gap is at Γ. It passes over one filled level for every 20 anions, and up to as many empty ones that are spread over fewer than ten atoms. Our DFT code is version 0.2.0, and VASP is version 6.6.1, in our patched build r10. PET-MAD gives forces in two ways, as the gradient of its energy and by a quicker direct prediction, which needn't agree with it. This cell was quenched with the gradient, and the glasses in the method's own check against measurements with the direct forces. The optical permittivity is from r²SCAN in VASP.", "check_against_measurements": {"summary": "Barriers for holes were compared with 18 photoemission values from three groups, mostly of simple oxides on GaN. A change of insulator within one group's values was 0.63 eV off, against 1.03 eV for predicting no change, but among the metal oxides alone it was hardly better than predicting no change. Barriers for electrons failed the same check (1.6 eV off, no better than no change), and oxynitrides, the interface's own dipole and the other properties are unchecked.", "properties": {"barrier for holes": {"bar": "missed, with an error in a change of 0.63 eV, where 0.5 was allowed and predicting no change gives 1.03", "least_change_taken_as_resolved": "0.65 eV"}}, "failed": {"barrier for electrons": "an error in a change of 1.63 eV, against a bar of 0.50 and 1.60 for predicting no change"}}, "known_limit": "Against 12 measured cases on GaN and SiC, ten of this method's conduction edges were within about 0.8 eV, as often high as low. MgO's was about 3 eV too low, and that of an oxide of Al and Ti 1.5 eV too high. So a change in the barrier for electrons between insulators was no better than predicting none.", "caveats": ["By our own rule, a cell is partly crystallised if its cations' strongest Bragg peak is over half a perfect crystal's. Glassy ones have 0.15 to 0.4 of it, and some lie between.", "The hybrid's gaps of these glasses can miss those of real films by about 2 eV either way. Silica's is 9.9 eV against a measured 8.9 (Afanas'ev and Stesmans, 2000), and MgO's barriers on GaN are 2.3 eV for holes and 0.1 for electrons, against a measured 1.2 and 2.8 (Supardan and colleagues, 2019)."], "quench_ps": 13.8, "partly_crystallised": false, "density_g_cm3": 4.065, "optical_permittivity_zz": 3.315, "gap_ev": {"r2scan": 2.706, "hse06": 3.635, "dielectric_dependent_pbe0": 4.786, "dielectric_dependent_pbe0_with_vibrations": 4.618}, "cations": {"Ca": {"anions_around": 4.6, "median_bond_angstrom": 2.32}, "Sr": {"anions_around": 5.15, "median_bond_angstrom": 2.507}}, "largest_force_left_ev_angstrom": 0.03, "structure_from_learned_potential": {"lattice_angstrom": [[12.443, 0.0, 0.0], [0.0, 12.443, 0.0], [0.0, 0.0, 12.443]], "sites_fractional": [["Sr", 0.0193, 0.9585, 0.3764], ["Ca", 0.228, 0.5264, 0.4663], ["Sr", 0.5538, 0.6347, 0.5836], ["O", 0.0768, 0.783, 0.0075], ["Ca", 0.1776, 0.3498, 0.9605], ["O", 0.6877, 0.0706, 0.0679], ["Sr", 0.4702, 0.5781, 0.3281], ["Ca", 0.7915, 0.8878, 0.248], ["O", 0.9759, 0.0036, 0.8745], ["Sr", 0.0022, 0.9553, 0.0742], ["Sr", 0.4414, 0.143, 0.7068], ["O", 0.6083, 0.6709, 0.9775], ["O", 0.3079, 0.6979, 0.9341], ["O", 0.1779, 0.4492, 0.8036], ["O", 0.6558, 0.7571, 0.2297], ["Sr", 0.1297, 0.6167, 0.9114], ["O", 0.8654, 0.299, 0.2818], ["Sr", 0.7333, 0.1814, 0.6583], ["Sr", 0.7577, 0.6603, 0.3732], ["O", 0.5209, 0.2417, 0.9921], ["Sr", 0.0207, 0.193, 0.2277], ["Sr", 0.8119, 0.4696, 0.8329], ["O", 0.3079, 0.9667, 0.996], ["O", 0.3503, 0.424, 0.3358], ["O", 0.0905, 0.8861, 0.5629], ["O", 0.3618, 0.194, 0.5325], ["O", 0.285, 0.2256, 0.8583], ["Sr", 0.5268, 0.8521, 0.3353], ["O", 0.1352, 0.6264, 0.3412], ["Sr", 0.6274, 0.7469, 0.8073], ["Sr", 0.7107, 0.57, 0.1066], ["Sr", 0.4347, 0.611, 0.0504], ["O", 0.4124, 0.3836, 0.7002], ["Sr", 0.924, 0.7924, 0.8952], ["O", 0.8647, 0.5614, 0.2381], ["O", 0.6058, 0.7943, 0.5002], ["Sr", 0.4659, 0.3802, 0.5171], ["O", 0.7737, 0.1818, 0.8474], ["Sr", 0.0089, 0.6895, 0.1727], ["Sr", 0.9406, 0.4028, 0.107], ["O", 0.6287, 0.5243, 0.4387], ["O", 0.0952, 0.1359, 0.6913], ["O", 0.8701, 0.0719, 0.5805], ["Sr", 0.7429, 0.9335, 0.5232], ["Ca", 0.652, 0.8234, 0.0591], ["O", 0.0297, 0.249, 0.0038], ["Sr", 0.2303, 0.2764, 0.3866], ["Sr", 0.9908, 0.2194, 0.547], ["Ca", 0.2417, 0.8184, 0.0739], ["O", 0.5741, 0.2319, 0.2729], ["Sr", 0.846, 0.6911, 0.6575], ["Sr", 0.4529, 0.3342, 0.1673], ["O", 0.3492, 0.8765, 0.4604], ["Sr", 0.2558, 0.7962, 0.6191], ["O", 0.7998, 0.8517, 0.7471], ["O", 0.9126, 0.0262, 0.2312], ["Sr", 0.0368, 0.4899, 0.6687], ["Sr", 0.6846, 0.3794, 0.3168], ["O", 0.5835, 0.0465, 0.6144], ["O", 0.3315, 0.9791, 0.7092], ["O", 0.1107, 0.3585, 0.255], ["O", 0.9009, 0.5671, 0.5126], ["Sr", 0.0278, 0.7139, 0.4769], ["Ca", 0.9548, 0.1921, 0.8477], ["O", 0.1285, 0.3791, 0.5235], ["O", 0.5726, 0.9122, 0.9175], ["Ca", 0.2487, 0.7795, 0.3283], ["Sr", 0.3945, 0.8556, 0.8618], ["Sr", 0.1978, 0.0585, 0.8592], ["Ca", 0.6972, 0.2459, 0.9951], ["Sr", 0.4206, 0.3566, 0.8901], ["Ca", 0.9809, 0.9818, 0.6853], ["Sr", 0.7415, 0.1307, 0.2406], ["Sr", 0.9785, 0.4535, 0.3613], ["O", 0.388, 0.5672, 0.5251], ["O", 0.0754, 0.5328, 0.069], ["O", 0.8344, 0.8397, 0.0621], ["Sr", 0.7562, 0.9989, 0.8976], ["Sr", 0.754, 0.4425, 0.5712], ["O", 0.1042, 0.1303, 0.4043], ["O", 0.4484, 0.7482, 0.7053], ["Sr", 0.328, 0.5622, 0.7184], ["O", 0.5604, 0.4878, 0.1866], ["O", 0.6605, 0.9902, 0.3489], ["O", 0.3276, 0.4338, 0.0424], ["O", 0.1641, 0.6298, 0.6068], ["Ca", 0.4798, 0.8966, 0.5968], ["Sr", 0.2285, 0.2971, 0.6861], ["O", 0.887, 0.3448, 0.6847], ["O", 0.3622, 0.7132, 0.2092], ["O", 0.6453, 0.2882, 0.5163], ["Sr", 0.2188, 0.5016, 0.1943], ["O", 0.9434, 0.616, 0.8037], ["O", 0.7752, 0.4128, 0.0085], ["Sr", 0.494, 0.0605, 0.0318], ["Sr", 0.5449, 0.137, 0.4368], ["Sr", 0.2278, 0.0414, 0.5412], ["O", 0.8726, 0.819, 0.4012], ["O", 0.123, 0.8592, 0.2317], ["O", 0.7022, 0.58, 0.7059]]}, "structure_after_r2scan": {"lattice_angstrom": [[12.334, -0.131, 0.087], [-0.131, 12.621, -0.21], [0.087, -0.21, 12.355]], "sites_fractional": [["Sr", 0.0146, 0.9624, 0.3832], ["Ca", 0.2258, 0.5283, 0.4658], ["Sr", 0.5526, 0.6365, 0.5831], ["O", 0.0753, 0.7783, 0.0132], ["Ca", 0.1792, 0.3566, 0.9581], ["O", 0.6937, 0.0866, 0.0642], ["Sr", 0.4715, 0.5754, 0.3275], ["Ca", 0.7912, 0.8847, 0.25], ["O", 0.9846, 0.9987, 0.8805], ["Sr", 0.0064, 0.9505, 0.0809], ["Sr", 0.4416, 0.1433, 0.7136], ["O", 0.6114, 0.6616, 0.9734], ["O", 0.3082, 0.7022, 0.9364], ["O", 0.1743, 0.4531, 0.8013], ["O", 0.6572, 0.7481, 0.2296], ["Sr", 0.1272, 0.6161, 0.912], ["O", 0.8617, 0.2993, 0.2746], ["Sr", 0.7376, 0.1833, 0.6539], ["Sr", 0.7571, 0.6575, 0.3719], ["O", 0.5226, 0.2343, 0.976], ["Sr", 0.0199, 0.1939, 0.2235], ["Sr", 0.8077, 0.4761, 0.8282], ["O", 0.3042, 0.9711, 0.0043], ["O", 0.3513, 0.4221, 0.331], ["O", 0.0873, 0.888, 0.5661], ["O", 0.3602, 0.1965, 0.5381], ["O", 0.2881, 0.2329, 0.8542], ["Sr", 0.5228, 0.8449, 0.3333], ["O", 0.1378, 0.6248, 0.3382], ["Sr", 0.6273, 0.7477, 0.808], ["Sr", 0.7115, 0.5651, 0.1049], ["Sr", 0.4322, 0.6136, 0.0488], ["O", 0.4152, 0.3983, 0.7016], ["Sr", 0.9275, 0.7963, 0.8953], ["O", 0.8663, 0.5579, 0.2359], ["O", 0.6015, 0.7922, 0.4973], ["Sr", 0.4649, 0.381, 0.5165], ["O", 0.7837, 0.1716, 0.8404], ["Sr", 0.0132, 0.6834, 0.1759], ["Sr", 0.9383, 0.3992, 0.1041], ["O", 0.6257, 0.5207, 0.4362], ["O", 0.0906, 0.1394, 0.6982], ["O", 0.8728, 0.0696, 0.5729], ["Sr", 0.7398, 0.9325, 0.5219], ["Ca", 0.6496, 0.8117, 0.0617], ["O", 0.0369, 0.2466, 0.0093], ["Sr", 0.2316, 0.2769, 0.3877], ["Sr", 0.9938, 0.2199, 0.5512], ["Ca", 0.242, 0.8205, 0.0781], ["O", 0.5618, 0.222, 0.2663], ["Sr", 0.8514, 0.6928, 0.6572], ["Sr", 0.4491, 0.3316, 0.162], ["O", 0.3463, 0.8785, 0.4652], ["Sr", 0.2495, 0.8022, 0.6259], ["O", 0.8041, 0.8546, 0.7453], ["O", 0.9123, 0.0256, 0.2355], ["Sr", 0.0352, 0.4914, 0.6661], ["Sr", 0.6775, 0.3724, 0.3128], ["O", 0.582, 0.0476, 0.6124], ["O", 0.3297, 0.9809, 0.7153], ["O", 0.1108, 0.3564, 0.2595], ["O", 0.8999, 0.5696, 0.5086], ["Sr", 0.0276, 0.7155, 0.4719], ["Ca", 0.9638, 0.1823, 0.8544], ["O", 0.1317, 0.3801, 0.5261], ["O", 0.5737, 0.9059, 0.9291], ["Ca", 0.249, 0.78, 0.3318], ["Sr", 0.393, 0.8616, 0.8663], ["Sr", 0.1997, 0.0653, 0.8659], ["Ca", 0.7008, 0.2459, 0.9843], ["Sr", 0.4298, 0.3614, 0.888], ["Ca", 0.9752, 0.9825, 0.6861], ["Sr", 0.7419, 0.129, 0.2413], ["Sr", 0.9743, 0.4513, 0.3595], ["O", 0.387, 0.566, 0.5244], ["O", 0.0797, 0.5257, 0.0675], ["O", 0.8294, 0.8462, 0.059], ["Sr", 0.76, 0.996, 0.9035], ["Sr", 0.7504, 0.4446, 0.566], ["O", 0.1072, 0.1311, 0.4075], ["O", 0.4476, 0.7523, 0.7077], ["Sr", 0.3266, 0.5683, 0.7191], ["O", 0.5627, 0.4802, 0.1855], ["O", 0.6573, 0.9854, 0.3444], ["O", 0.3325, 0.4372, 0.0404], ["O", 0.159, 0.6351, 0.6055], ["Ca", 0.4785, 0.896, 0.5985], ["Sr", 0.2316, 0.3013, 0.6861], ["O", 0.8785, 0.3524, 0.674], ["O", 0.3697, 0.7203, 0.2119], ["O", 0.6428, 0.2866, 0.5104], ["Sr", 0.219, 0.4965, 0.1962], ["O", 0.9423, 0.6186, 0.8054], ["O", 0.7775, 0.4119, 0.0012], ["Sr", 0.5013, 0.064, 0.0431], ["Sr", 0.5399, 0.1339, 0.4363], ["Sr", 0.2283, 0.0421, 0.5433], ["O", 0.8707, 0.8172, 0.401], ["O", 0.1214, 0.8551, 0.2395], ["O", 0.7019, 0.5854, 0.7025]]}, "run_times": ["r²SCAN and HSE06 on the channel's crystal in our DFT code (8 atoms): 8 s on 16 vCPUs (Intel Xeon).", "melt and quench of the insulator on the channel with PET-MAD, 10 runs (280 atoms): 740 to 1,769 s each on 16 vCPUs (AMD EPYC, Intel Xeon).", "r²SCAN relaxation of the stack in our DFT code, 10 runs (376 atoms): 290 to 1,517 s each on 16 vCPUs (AMD EPYC, Intel Xeon).", "melt, quench and vibrations of the glass with PET-MAD, on its energy's gradient, 6 runs (100 atoms): 2,839 to 3,396 s each on 4 vCPUs (AMD EPYC).", "r²SCAN relaxation of the glass in our DFT code, 6 runs (100 atoms): 199 to 659 s each on 16 vCPUs (AMD EPYC, Intel Xeon).", "levels of the glass in our DFT code, once with HSE06 and twice with dielectric-dependent PBE0, 6 runs (100 atoms): 267 to 652 s each on 16 vCPUs (AMD EPYC, Intel Xeon)."]}